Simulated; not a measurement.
{"series": "Si(CH3)2(N(C(CH3)(NCH(CH3)2))(CH(CH3)2))* → iPr-amd* + Si(CH3)2* (iPr-amd is N,N'-diisopropylacetamidinate, C8H17N2), on the clean faces of conductors", "what_changes": "the face", "about": "These values are gathered from the members' own records, and the series may have further members that aren't given here. A pair of members is compared in the methods that have both. The methods disagree on it if two put it in opposite orders, each by more than any stated margin, and it's otherwise too close to tell if one is within that margin. Signs are counted likewise. A percentage is null where the mean size is within the margin. Agreement between methods doesn't show that they're right.", "quantities": [{"quantity": "the reaction's energy, in eV", "methods_and_checks": ["Plane-wave PAW DFT. rev-vdW-DF2 made the structures and vibrations, from starts that learned potentials proposed, and r²SCAN+rVV10, optB88-vdW and RPBE are single points on those structures. optB88-vdW is close kin to rev-vdW-DF2, so their agreement shows little, and RPBE has no dispersion, so it binds large fragments too weakly. A star marks what is adsorbed. Each fragment is alone in its cell on a clean face, where a film that grows is crowded and rough. Energies are electronic, with no zero-point energy unless they say so. Against 9 binding energies of H, O and small molecules on Ru, Rh and Ir, derived from measurements, the mean absolute error was 0.33 eV (29% of the mean size) in rev-vdW-DF2, 0.49 (43%) in r²SCAN+rVV10, 0.33 (29%) in optB88-vdW and 0.29 (25%) in RPBE. In rev-vdW-DF2, all of them were too strong. RPBE's error is mostly that of NH₃ and two alkanes, which it binds too weakly or not at all. In rev-vdW-DF2, 7 differences between them of over 0.2 eV (0.61 on average) were 25% off, and 100% had the right sign. So rev-vdW-DF2 missed our pass mark (0.2 eV and 25%, with differences under 50% off and 85% right in sign). Trends between faces are barely tested. No measured case had a halogen, a precursor or a large ligand, or was on Mo or a compound."], "members": [{"member": "Co(0001)", "rev-vdW-DF2": -0.28, "r²SCAN+rVV10": -0.32, "optB88-vdW": -0.21, "RPBE": -0.54}, {"member": "Cu(111)", "rev-vdW-DF2": 0.37, "r²SCAN+rVV10": 0.28, "optB88-vdW": 0.43, "RPBE": 0.14}], "agreement": {"margin": 0.05, "all methods but RPBE": {"on_each_member's_sign": {"agree": 2, "disagree": 0}, "on_each_pair's_order": {"agree": 1, "disagree": 0}}, "all methods": {"on_each_member's_sign": {"agree": 2, "disagree": 0}, "on_each_pair's_order": {"agree": 1, "disagree": 0}}, "r²SCAN+rVV10 against rev-vdW-DF2": {"on_each_member's_sign": {"agree": 2, "disagree": 0}, "on_each_pair's_order": {"agree": 1, "disagree": 0}, "mean_difference": -0.065, "mean_absolute_difference_as_percent_of_the_mean_size": 20.0, "mean_absolute_difference_in_changes_between_members_as_percent_of_their_mean_size": 7.7}, "optB88-vdW against rev-vdW-DF2": {"on_each_member's_sign": {"agree": 2, "disagree": 0}, "on_each_pair's_order": {"agree": 1, "disagree": 0}, "mean_difference": 0.065, "mean_absolute_difference_as_percent_of_the_mean_size": 20.0, "mean_absolute_difference_in_changes_between_members_as_percent_of_their_mean_size": 1.5}, "RPBE against rev-vdW-DF2": {"on_each_member's_sign": {"agree": 2, "disagree": 0}, "on_each_pair's_order": {"agree": 1, "disagree": 0}, "mean_difference": -0.245, "mean_absolute_difference_as_percent_of_the_mean_size": 75.4, "mean_absolute_difference_in_changes_between_members_as_percent_of_their_mean_size": 4.6}}}, {"quantity": "the barrier, as the rise from the reactants to the highest of them, the top and the products, in eV", "methods_and_checks": ["Plane-wave PAW DFT. rev-vdW-DF2 made the structures and vibrations, from starts that learned potentials proposed, and r²SCAN+rVV10, optB88-vdW and RPBE are single points on those structures. optB88-vdW is close kin to rev-vdW-DF2, so their agreement shows little, and RPBE has no dispersion, so it binds large fragments too weakly. A star marks what is adsorbed. Each fragment is alone in its cell on a clean face, where a film that grows is crowded and rough. Energies are electronic, with no zero-point energy unless they say so. Against 15 barriers of small molecules on Ru, Rh, Ir and NiAl, derived from measurements (three are those of functionals that match molecular beams, one of them RPBE), the mean absolute error was 0.41 eV (46% of the mean size) in rev-vdW-DF2, 0.50 (55%) in r²SCAN+rVV10, 0.35 (39%) in optB88-vdW and 0.16 (18%) in RPBE. On average rev-vdW-DF2 put the 7 from the gas 0.56 eV (77%) too low, the 5 splittings on the surface 0.29 eV (31%) too low and the 3 recombinations 0.28 eV (22%) too high. In rev-vdW-DF2, 29 differences between them of over 0.2 eV (0.87 on average) were 58% off, and 86% had the right sign. So rev-vdW-DF2 missed our pass mark (0.2 eV and 25%, with differences under 50% off and 85% right in sign). RPBE met it. Trends between faces are barely tested. No measured case had a halogen, a precursor or a large ligand, or was on Mo or a silicide."], "members": [{"member": "Co(0001)", "note": "The top changes the cell's moment by -1.4 μB in rev-vdW-DF2, but by +0.8 in r²SCAN+rVV10, so their magnetic states may differ.", "rev-vdW-DF2": 0.67, "r²SCAN+rVV10": 0.69, "optB88-vdW": 0.69, "RPBE": 0.75}, {"member": "Cu(111)", "rev-vdW-DF2": 0.67, "r²SCAN+rVV10": 0.63, "optB88-vdW": 0.71, "RPBE": 0.92}], "agreement": {"margin": 0.05, "all methods but RPBE": {"on_each_member's_sign": {"agree": 2, "disagree": 0}, "on_each_pair's_order": {"agree": 0, "disagree": 0, "too_close_to_tell": 1}}, "all methods": {"on_each_member's_sign": {"agree": 2, "disagree": 0}, "on_each_pair's_order": {"agree": 0, "disagree": 1}}, "r²SCAN+rVV10 against rev-vdW-DF2": {"on_each_member's_sign": {"agree": 2, "disagree": 0}, "on_each_pair's_order": {"agree": 0, "disagree": 0, "too_close_to_tell": 1}, "mean_difference": -0.01, "mean_absolute_difference_as_percent_of_the_mean_size": 4.5, "mean_absolute_difference_in_changes_between_members_as_percent_of_their_mean_size": null}, "optB88-vdW against rev-vdW-DF2": {"on_each_member's_sign": {"agree": 2, "disagree": 0}, "on_each_pair's_order": {"agree": 0, "disagree": 0, "too_close_to_tell": 1}, "mean_difference": 0.03, "mean_absolute_difference_as_percent_of_the_mean_size": 4.5, "mean_absolute_difference_in_changes_between_members_as_percent_of_their_mean_size": null}, "RPBE against rev-vdW-DF2": {"on_each_member's_sign": {"agree": 2, "disagree": 0}, "on_each_pair's_order": {"agree": 0, "disagree": 0, "too_close_to_tell": 1}, "mean_difference": 0.165, "mean_absolute_difference_as_percent_of_the_mean_size": 24.6, "mean_absolute_difference_in_changes_between_members_as_percent_of_their_mean_size": null}}}]}